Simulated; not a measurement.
{"formula": "NbVW", "space_group": "Cmme", "property": "relaxed structure and formation energy", "method": {"name": "r²SCAN", "program": "dft", "known_error": "On alloys and other crystals with few anions or none in our tests, it missed measured formation enthalpies by 0.05 eV per atom and volumes by 1.5% on average. Its competing phases and elements may have used any of our builds. Put on one zero, their energies agreed within 0.13 meV per atom in nine of ten, but about one magnetic run in fifty ended in another state."}, "notes": ["A learned potential took the relaxation's first steps, and DFT finished it. No distortion of lower symmetry was looked for, except any that an order of spins or orbitals brings, so the crystal may be unstable against one.", "The values with spin–orbit coupling rest on a further run, with no atom moved. All the others leave it out.", "The hull is built from a list of measured and predicted phases of these elements, in the same method. Most of those were relaxed by a learned potential and then loosely by DFT, which in a few left the potential's cell as it was.", "In our tests the cohesive energies of 22 transition metals missed by 0.4 eV per atom on average, and a compound carries its elements' errors in proportion.", "The states at the Fermi level are averaged over about 0.1 eV.", "The formation energy is relative to bcc Nb, bcc V and bcc W."], "values": {"formation_energy_eV_per_atom": -0.019, "energy_above_hull_meV_per_atom": 62, "cohesive_energy_eV_per_atom": 6.38, "band_gap_eV": 0.0, "states_at_fermi_level_per_eV_per_atom": 0.93, "unenhanced_sommerfeld_coefficient_mJ_per_K2_per_mol_of_atoms": 2.18, "density_g_per_cm3": 11.57, "volume_Å3_per_atom": 15.67, "magnetic_order": "none", "formation_energy_with_spin_orbit_eV_per_atom": -0.012, "band_gap_with_spin_orbit_eV": 0.0, "states_at_fermi_level_with_spin_orbit_per_eV_per_atom": 0.93, "dimensions_of_bonding": 3, "is_polar": false, "nearest_neighbours_Å": {"V–V": 2.51, "V–W": 2.62, "Nb–Nb": 2.74}, "neighbours": {"Nb": "10 Nb at 2.74 to 3.35 Å and 4 W (2 at 2.82 and 2 at 3.23 Å)", "V": "10 V at 2.51 to 3.16 Å and 4 W (2 at 2.62 and 2 at 3.06 Å)", "W": "4 V (2 at 2.62 and 2 at 3.06 Å), 6 W (4 at 2.74 and 2 at 3.16 Å) and 4 Nb (2 at 2.82 and 2 at 3.23 Å)"}, "lowest_mixture_of_other_formulas": [{"formula": "Nb2V3W", "space_group": "R-3m", "share_of_atoms": 0.571, "formation_energy_eV_per_atom": -0.089, "structure_is_from": "Alexandria"}, {"formula": "NbW", "space_group": "Fd-3m", "share_of_atoms": 0.286, "formation_energy_eV_per_atom": -0.058, "structure_is_from": "OQMD"}, {"formula": "VW2", "space_group": "I4/mmm", "share_of_atoms": 0.143, "formation_energy_eV_per_atom": -0.096, "structure_is_from": "OQMD"}], "energy_above_that_mixture_meV_per_atom": 62}, "structure": {"cell": {"a": 3.163, "b": 4.483, "c": 13.262}, "sites": [["Nb", "4g", 0, 0.25, 0.0937], ["V", "4g", 0, 0.25, 0.4264], ["W", "4g", 0, 0.25, 0.7307]], "relaxed_in": "r²SCAN", "before_relaxation": {"source": "a calculated one from the Alexandria database", "space_group": "Cmme", "cell": {"a": 3.195, "b": 4.498, "c": 13.32}, "sites": [["Nb", "4g", 0, 0.25, 0.0933], ["V", "4g", 0, 0.25, 0.4263], ["W", "4g", 0, 0.25, 0.7312]]}}, "notes_on_the_results": {"notes": ["Another structure of this formula, one built by analogy with a form of NbVCr, in space group Imma, lies 49 meV per atom below the crystal. That structure has a formation energy of −0.068 eV per atom and 16.2 Å³ per atom, and is listed with 6 atoms in its primitive cell. On its own mesh of k-points, that structure's gap is zero in r²SCAN.", "No lower state came from starting with parallel or opposed spins."]}, "run_times": {"relaxation_and_ground_state": ["The learned potential PET-OMat, first guess at the structure, which DFT may not use (6 atoms): 13 s on 4 vCPUs (AMD EPYC).", "r²SCAN single point, 17 runs: from 10 s (6 atoms, 392 k-points, spin-polarised, light settings) to 59 s (12 atoms, 196 k-points, spin-polarised, light settings) on 4 vCPUs, summing to 8.0 min.", "r²SCAN single point (12 atoms, 192 k-points, spin-polarised, light settings): 25 s on 16 vCPUs (Intel Xeon).", "r²SCAN relaxation (6 atoms, 384 k-points, 5 steps): 33 s on 4 vCPUs (Intel Xeon).", "r²SCAN relaxation (6 atoms, 972 k-points, 5 steps): 8 s on 16 vCPUs (AMD EPYC).", "r²SCAN single point with band energies (6 atoms, 588 k-points, bands at 399 k-points): 7 s on 16 vCPUs (Intel Xeon).", "r²SCAN single point with density of states (6 atoms, 288 k-points, 2,304-point k-mesh for the density of states): 26 s on 4 vCPUs (Intel Xeon).", "r²SCAN+SOC single point with density of states (6 atoms, 288 k-points, 2,304-point k-mesh for the density of states): 61 s on 16 vCPUs (Intel Xeon).", "Together these used 64 vCPU-minutes."]}}